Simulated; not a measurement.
{"film": "amorphous InGaZnO₄", "defect": "one added H", "method": "Plane-wave PAW DFT in VASP 6.6.1, with the potentials In_d, Ga_d_GW, Zn, O and H, at 450 eV, in a periodic amorphous cell of about 72 metal atoms, made self-consistent at the one k-point (¼, ¼, ¼). Each run begins with a rough one in PBEsol, which in a charged cell gives a BRMIX warning, as it starts from neutral atoms. Every run is a single point at a structure that r²SCAN relaxed in our DFT code, in a cell that a learned potential had quenched. A defect's structure is a minimum from a search about one site. It needn't be the lowest there, nor its charge the stable one. The cell has one defect for about 100 O, and a uniform background cancels any charge. Its O are matched to the perfect film's by the least movement, which also names any vacant site, and a distance from the defect is from the nearest of that site and its H. r²SCAN and LAK are meta-GGAs, and HSE06 is a screened hybrid. A quadrupole coupling, as NMR sees it, is C_Q = eQV_zz/h, where V_zz is the largest principal value in size of the electric field gradient at the nucleus, with the atoms at rest and no spin. η is that tensor's asymmetry, from 0 to 1, and near 1 the sign of C_Q means little. Q is 2.85783 for ²H, −25.58 for ¹⁷O, 772 for ¹¹⁵In, 107 for ⁷¹Ga and 122 for ⁶⁷Zn, in mb (Pyykkö, Mol. Phys. 116, 1328, 2018), the last good to 8%. The cores are frozen, so their polarisation is left out. The atoms described are any H, any hydroxyl's O, the nearest metal to any H on metal and, where electrons are trapped, the nearby metal or pair of metals whose spheres gain most s electrons in r²SCAN. Beside an H, those must also match the metals that hold the electrons in our DFT code. If that leaves no O or no metal, the most changed one is added, which is that within 4 Å whose 1s level the defect moves most, up or down. In, Ga and Zn count as bonded to O within 2.65, 2.35 and 2.5 Å, and to H within 2.45, 2.2 and 2.25, and H to O within 1.3.", "film's_making": "The film is modelled by 8 cubic, periodic and stoichiometric cells of 168 atoms, with no surface and no hydrogen of their own. A learned potential cooled each from a melt, at 10 K/ps from 1,900 to 700 K, at no pressure. r²SCAN relaxed the cells to zero pressure, though a cube keeps a shear stress of about 1 GPa, and aged them: it put a vacancy (neutral, and +2) or a proton at each O, or a hydride beside each metal atom, relaxed, undid that and relaxed again, and kept any form that was over 0.04 eV lower with no O–O or metal–metal bond. A wider search can still find lower ones. A sputtered or ALD film isn't made so, and its structure may differ.", "known_errors": "Against PySCF's r²SCAN with all electrons in 11 small molecules, the gradients at In, Ga and Zn were on average 10 to 12% too small with the usual potentials, and 2 to 4% with semicore ones, which free the next s and p shells. With either they were about 4% too small at O, and 3% too large at H. In four cells of amorphous InGaZnO₄, semicore potentials raised In's by 10%, Ga's by 9% and Zn's by 4%. No value here is corrected for that. In five defects' cells with the usual potentials, a cutoff of 600 eV or four k-points moved an element's in r²SCAN by under 1% on average. No larger cell was tried, and no second code has repeated a film.", "lab_check": "Against seven measured couplings of Zn, Ga and O in crystalline oxides and hydroxides, r²SCAN's median miss was 20%, which misses our bar of 15%, LAK's 20% and HSE06's 18%. r²SCAN's were 20 to 26% too small at three Ga, 43% at the one Zn, and up to 17% too large at three O. With semicore potentials, which we tried afterwards, its median miss was 18%. We found none at In or H, or in a film.", "series": "Quadrupole couplings: added H atoms in amorphous InGaZnO₄", "cell": {"name": "cell 3, site 151", "atoms_with_no_defect": "In24 Ga24 Zn24 O96", "side_Å": 12.92, "film's_density_g/cm³": 5.84}, "charge": "−1", "hydrogen_is": "a hydroxyl", "atoms_within_4_Å_of_the_defect_or_described_below,_by_their_numbers_in_this_cell,_xyz_in_Å": "H 168: 0.00 0.00 0.00; O 101: 0.46 -0.42 0.75; O 163: 0.67 1.95 -0.71; O 165: -1.70 0.71 -1.58; In 1: 2.00 1.29 0.80; Ga 45: -1.04 -0.52 2.29; Ga 25: -0.01 1.32 -2.31; O 72: -1.15 -2.06 -1.28; In 17: 0.17 -2.74 0.24; Ga 30: -2.54 -0.84 -1.16; O 125: 0.87 -0.09 -3.06; O 142: -1.29 -2.36 1.83; O 151: 0.70 2.68 1.97; O 90: 0.37 -0.74 3.51; O 140: -3.54 -0.75 0.33; In 9: -0.15 3.62 0.35; Zn 63: -0.50 -1.74 -3.16; O 89: 2.08 -3.11 -0.74; O 123: 3.57 1.37 -0.65; Ga 43: -2.67 2.27 -1.79; Zn 50: 2.32 -1.98 -2.56; O 139: 1.64 -3.05 1.99; Zn 66: -2.86 1.03 2.74", "about_this_form": ["Its H is bonded as at charge +1, and metals nearby trap the two further electrons. Except in Ga-rich films with no In, such forms nearly always lie over their site's form at +1 in HSE06, even with the Fermi level at the conduction edge."], "nuclei": [{"nucleus": "²H of atom 168", "is": "a hydroxyl's H", "neighbours_(and_how_many_O_each_metal_has)": "nearest O at 0.973 and 2.18 Å; its O has Ga at 2.15 Å (3 O), In at 2.30 Å (5 O), In at 2.40 Å (6 O)", "C_Q_MHz": {"r²SCAN": 0.278, "LAK": 0.278, "HSE06": 0.28}, "η": {"r²SCAN": 0.04, "LAK": 0.04, "HSE06": 0.03}}, {"nucleus": "¹⁷O of atom 101", "is": "a hydroxyl's O", "neighbours_(and_how_many_O_each_metal_has)": "Ga at 2.15 Å (3 O), In at 2.30 Å (5 O), In at 2.40 Å (6 O); H at 0.973 Å", "from_the_defect_Å": 0.97, "in_the_perfect_film": "Ga at 1.87 Å (4 O), In at 2.10 Å (5 O), In at 2.24 Å (6 O)", "moved_from_there_Å": 0.22, "in_the_perfect_film_in_r²SCAN": {"C_Q_MHz": 5.88, "η": 0.33}, "C_Q_MHz": {"r²SCAN": -5.05, "LAK": -5.41, "HSE06": -5.05}, "η": {"r²SCAN": 0.4, "LAK": 0.35, "HSE06": 0.43}}, {"nucleus": "⁷¹Ga of atom 45", "is": "a metal with a share of the trapped electrons", "neighbours": "O at 1.88, 1.91 and 2.15 Å; nearest metal Zn at 2.43 Å", "from_the_defect_Å": 2.56, "in_the_perfect_film": "O at 1.82, 1.84, 1.87 and 1.88 Å; nearest metal In at 2.98 Å", "moved_from_there_Å": 0.49, "s_electrons_gained_in_r²SCAN": 0.15, "in_the_perfect_film_in_r²SCAN": {"C_Q_MHz": 10.0, "η": 0.98}, "C_Q_MHz": {"r²SCAN": 35.2, "LAK": -36.5, "HSE06": -36.6}, "η": {"r²SCAN": 0.99, "LAK": 0.99, "HSE06": 0.99}}, {"nucleus": "⁶⁷Zn of atom 66", "is": "a metal with a share of the trapped electrons", "neighbours": "O at 1.99, 1.99 and 2.17 Å; nearest metal Ga at 2.43 Å", "from_the_defect_Å": 4.09, "in_the_perfect_film": "O at 1.87, 1.93, 2.04 and 2.14 Å; nearest metal Zn at 2.68 Å", "moved_from_there_Å": 0.75, "s_electrons_gained_in_r²SCAN": 0.07, "in_the_perfect_film_in_r²SCAN": {"C_Q_MHz": -26.0, "η": 0.83}, "C_Q_MHz": {"r²SCAN": 26.6, "LAK": 27.3, "HSE06": 27.4}, "η": {"r²SCAN": 0.63, "LAK": 0.65, "HSE06": 0.68}}], "other_atoms_within_4_Å": {"columns": "the atom (and its neighbours), its distance from the defect in Å, C_Q in MHz in the perfect film in r²SCAN, the same here in r²SCAN, LAK and HSE06, and η here in r²SCAN", "rows": ["O 163 (In2Ga) 2.18 5.33 5.37 4.97 5.58 0.54", "O 165 (Ga3) 2.43 5.02 4.89 4.50 5.11 0.25", "In 1 (5 O) 2.51 93 305 303 321 0.64", "Ga 25 (4 O) 2.66 24.6 26.1 26.4 27.3 0.73", "O 72 (InGaZn, was In2GaZn) 2.68 2.85 3.68 3.44 3.82 0.68", "In 17 (6 O) 2.76 128 -79 -78 -84 0.48", "Ga 30 (4 O) 2.91 16.9 16.8 16.8 17.5 0.83", "O 125 (InGaZn2) 3.19 3.95 3.87 3.57 4.10 0.93", "O 142 (InGaZn2) 3.25 -2.95 2.43 2.37 2.54 0.26", "O 151 (In3Zn) 3.40 3.08 2.95 2.69 3.16 0.47", "O 90 (InGa2) 3.61 4.59 5.56 5.12 5.79 0.23", "O 140 (GaZn2, was GaZn3) 3.63 -3.90 4.83 4.55 4.98 0.36", "In 9 (5 O) 3.64 115 128 126 134 0.65", "Zn 63 (4 O) 3.64 -21.2 -22.2 -22.6 -23.2 0.89", "O 89 (In2Zn2) 3.81 -3.34 -3.30 -3.21 -3.51 0.41", "O 123 (InGa2) 3.88 5.50 5.96 5.51 6.23 0.46", "Ga 43 (5 O) 3.93 -21.3 -23.3 -23.4 -24.2 0.88", "Zn 50 (5 O) 3.98 40.3 40.1 40.8 -41.4 0.98", "O 139 (InGaZn2) 3.99 -2.83 -2.64 -2.48 -2.76 0.56"]}, "run_times": ["r²SCAN ground state, with core levels and field gradients, in VASP, 2 runs (168 to 169 atoms): 440 to 1,201 s each on 16 vCPUs (AMD EPYC, Intel Xeon).", "LAK ground state, with core levels and field gradients, in VASP (169 atoms): 946 s on 16 vCPUs (AMD EPYC).", "HSE06 ground state, with core levels and field gradients, in VASP (169 atoms): 4,344 s on 16 vCPUs (AMD EPYC)."]}